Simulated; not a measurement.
{"formula": "Cr3H9S2O15", "space_group": "P1", "property": "relaxed structure and formation energy", "method": {"name": "r²SCAN+U+rVV10 (U = 1 eV on Cr)", "program": "dft", "known_error": "On oxides and halides with a U in our tests, it missed measured formation enthalpies by 0.03 eV per atom and volumes by 2% on average. Its competing phases and elements may have used any of our builds. Put on one zero, their energies agreed within 0.13 meV per atom in nine of ten, but about one magnetic run in fifty ended in another state."}, "notes": ["A learned potential took the relaxation's first steps, and DFT finished it. No distortion of lower symmetry was looked for, except any that an order of spins or orbitals brings, so the crystal may be unstable against one.", "The hull is built from a list of measured and predicted phases of these elements, in the same method. Most of those were relaxed by a learned potential and then loosely by DFT, which in a few left the potential's cell as it was.", "The energies of the metals with a U, and of O₂, F₂ and Cl₂, each have a shift that is fitted to measured formation enthalpies.", "The formation energy leaves out zero-point energy, which matters with so much hydrogen.", "A label such as Cr1 counts that element's sites, in the structure's order.", "The formation energy is relative to Cr's fitted energy, H₂ molecules, orthorhombic S₈ and O₂'s fitted energy.", "Our list of phases has no other structure of this formula, so none was compared.", "Its gap is called direct or indirect in the zone of the magnetic cell, which is twice as large as the crystal's primitive cell and folds its bands.", "In our tests on oxides, the gap in r²SCAN with a U missed measured ones by 0.5 eV on average, and was about as often too wide as too narrow.", "r²SCAN+U+rVV10 can choose the wrong magnetic order, or give one to a crystal that really has none."], "values": {"formation_energy_eV_per_atom": -1.578, "energy_above_hull_meV_per_atom": 0, "band_gap_eV": 3.22, "gap_is_direct": true, "least_direct_gap_eV": 3.22, "density_g_per_cm3": 3.08, "volume_Å3_per_atom": 8.72, "magnetic_order": "antiferromagnetic", "kind_of_order_is_decided_in_this_method": true, "net_moment_μB_per_formula_unit": 0.0, "dimensions_of_bonding": 2, "is_polar": true, "nearest_neighbours_Å": {"H–O": 0.97, "S–O": 1.46, "Cr–O": 1.94}, "neighbours": {"Cr1, Cr2 and Cr3": "6 O at 1.94 to 2.01 Å [CrO₆ octahedron, angles 85 to 95°]", "H1, H2, H3, H4, H5, H6 and H7": "1 O at 0.97 to 0.98 Å, facing 1 O at 1.85 to 2.00 Å (O–H···O 159 to 178°)", "H8 and H9": "1 O at 1.02 Å, facing 1 O at 1.57 to 1.59 Å (O–H···O 170 to 175°)", "S1 and S2": "4 O at 1.46 to 1.50 Å", "O1, O4, O5, O10, O11 and O14": "1 H at 0.97 to 0.98 Å and 2 Cr at 1.94 to 2.01 Å (Cr–O–Cr 131 to 135°)", "O2, O3, O7, O8, O12 and O13": "1 S at 1.48 to 1.50 Å and 1 Cr at 2.00 to 2.01 Å (S–O–Cr 127 to 131°)", "O6 and O9": "1 S at 1.46 Å", "O15": "3 H (1 at 0.98 and 2 at 1.02 Å)"}, "shortest_distances_of_other_pairs_Å": {"Cr–Cr": 3.6}, "lowest_mixture_of_other_formulas": [{"formula": "(H3O)Cr(SO4)2·6H2O", "space_group": "P2_1/c", "share_of_atoms": 0.488, "formation_energy_eV_per_atom": -1.309, "structure_is_from": "the Materials Project"}, {"formula": "Cr(SO4)(OH)", "space_group": "Cc", "share_of_atoms": 0.315, "formation_energy_eV_per_atom": -1.733, "structure_is_from": "our own calculations"}, {"formula": "CrO(OH)", "space_group": "Pmn2_1", "share_of_atoms": 0.197, "formation_energy_eV_per_atom": -1.933, "structure_is_from": "the Materials Project"}], "energy_above_that_mixture_meV_per_atom": -12}, "structure": {"cell": {"a": 6.951, "b": 6.97, "c": 6.973, "alpha": 62.8, "beta": 62.34, "gamma": 62.79}, "sites": [["Cr", "1a", 0, 0, 0], ["Cr", "1a", 0.0006, 0.5027, 0.4945], ["Cr", "1a", 0.4969, 0.0075, 0.4958], ["H", "1a", 0.1453, 0.9274, 0.461], ["H", "1a", 0.2846, 0.692, 0.1857], ["H", "1a", 0.3068, 0.7173, 0.8047], ["H", "1a", 0.3065, 0.3071, 0.214], ["H", "1a", 0.6869, 0.6995, 0.7833], ["H", "1a", 0.7055, 0.28, 0.2026], ["H", "1a", 0.7143, 0.3037, 0.8091], ["H", "1a", 0.8895, 0.9018, 0.5645], ["H", "1a", 0.9377, 0.098, 0.6067], ["S", "1a", 0.306, 0.314, 0.8031], ["S", "1a", 0.6848, 0.6957, 0.1933], ["O", "1a", 0.1185, 0.7377, 0.2338], ["O", "1a", 0.1634, 0.1743, 0.9976], ["O", "1a", 0.1657, 0.5077, 0.6622], ["O", "1a", 0.2604, 0.2664, 0.3789], ["O", "1a", 0.2689, 0.8807, 0.766], ["O", "1a", 0.3934, 0.4024, 0.8901], ["O", "1a", 0.503, 0.1749, 0.6602], ["O", "1a", 0.486, 0.8372, 0.3352], ["O", "1a", 0.5995, 0.6065, 0.1055], ["O", "1a", 0.7249, 0.1258, 0.2222], ["O", "1a", 0.7463, 0.7522, 0.617], ["O", "1a", 0.8225, 0.5047, 0.3365], ["O", "1a", 0.8274, 0.8355, -0.0011], ["O", "1a", 0.8812, 0.2523, 0.7489], ["O", "1a", 0.9819, 0.0088, 0.5025]], "relaxed_in": "r²SCAN+U+rVV10 (U = 1 eV on Cr)", "before_relaxation": {"source": "a guess, made by putting other elements into another crystal's structure, and relaxing or resizing it with learned potentials", "space_group": "P1", "cell": {"a": 7.082, "b": 7.1, "c": 7.119, "alpha": 62.13, "beta": 61.57, "gamma": 62.21}, "sites": [["Cr", "1a", 0, 0, 0], ["Cr", "1a", 0.0027, 0.5045, 0.4929], ["Cr", "1a", 0.4971, 0.0113, 0.4952], ["H", "1a", 0.1443, 0.9266, 0.4643], ["H", "1a", 0.2855, 0.6941, 0.1842], ["H", "1a", 0.3035, 0.7223, 0.7997], ["H", "1a", 0.3066, 0.3086, 0.2157], ["H", "1a", 0.687, 0.7064, 0.7731], ["H", "1a", 0.7139, 0.2766, 0.2054], ["H", "1a", 0.718, 0.3056, 0.8106], ["H", "1a", 0.8852, 0.9134, 0.5543], ["H", "1a", 0.9393, 0.0937, 0.6154], ["S", "1a", 0.2985, 0.3144, 0.7999], ["S", "1a", 0.6884, 0.6964, 0.2035], ["O", "1a", 0.1213, 0.7378, 0.2312], ["O", "1a", 0.1558, 0.1781, 0.9906], ["O", "1a", 0.1608, 0.5057, 0.6593], ["O", "1a", 0.2621, 0.2693, 0.3777], ["O", "1a", 0.2711, 0.8817, 0.7672], ["O", "1a", 0.3805, 0.4026, 0.8839], ["O", "1a", 0.4935, 0.1767, 0.6601], ["O", "1a", 0.4933, 0.8351, 0.3447], ["O", "1a", 0.6053, 0.6089, 0.1203], ["O", "1a", 0.7245, 0.1298, 0.22], ["O", "1a", 0.7514, 0.7615, 0.6087], ["O", "1a", 0.8261, 0.509, 0.3423], ["O", "1a", 0.8284, 0.8362, 0.0094], ["O", "1a", 0.8839, 0.2513, 0.748], ["O", "1a", 0.9811, 0.0126, 0.5059]]}}, "notes_on_the_results": {"notes": ["Through its 6 O, each Cr shares corners with 4 Cr (Cr–O–Cr 131 to 135°) and 2 S. Through its 4 O, each S shares corners with 3 Cr.", "The strongest bonds, judged by their lengths, form layers and separate H₃O groups, and the shortest contact between those is H–O at 1.57 Å. Between atoms other than H it is O–O at 2.58 Å.", "Occupations of the d shells' natural orbitals, out of 1 for each spin, with U = 1 eV on Cr: Cr1, majority 0.98 × 3, 0.30, 0.26 and minority 0.24, 0.21, 0.10, 0.08, 0.05; Cr2, majority 0.98 × 3, 0.30, 0.27 and minority 0.24, 0.21, 0.10, 0.08, 0.05; Cr3, majority 0.98 × 3, 0.30, 0.27 and minority 0.24, 0.21, 0.10, 0.08, 0.05."]}, "run_times": {"relaxation_and_ground_state": ["The learned potential PET-OMat, first guess at the structure, which DFT may not use (29 atoms): 20 s on 4 vCPUs (AMD EPYC).", "r²SCAN+U+rVV10 single point, 41 runs: from 12 s (29 atoms, 3×3×3 k-mesh, spin-polarised, light settings) to 40 s (29 atoms, 60 k-points, spin-polarised) on 16 vCPUs (Intel Xeon), summing to 15 min.", "r²SCAN+U+rVV10 relaxation, 6 runs (spin-polarised): from 70 s (29 atoms, 60 k-points, 8 steps) to 1.7 min (58 atoms, 90 k-points, 2 steps) on 16 vCPUs (Intel Xeon), summing to 8.9 min.", "r²SCAN+U+rVV10 single point with band energies, 2 runs (58 atoms, 90 k-points, spin-polarised): 2.8 min (bands at 14 k-points) and 5.6 min (bands at 90 k-points) on 16 vCPUs (Intel Xeon).", "Together these used 8.5 vCPU-hours."]}}